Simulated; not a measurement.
{"formula": "ScTiCu4ZnAl", "space_group": "P4/mmm", "property": "relaxed structure and formation energy", "method": {"name": "r²SCAN", "program": "dft", "known_error": "On alloys and other crystals with few anions or none in our tests, it missed measured formation enthalpies by 0.05 eV per atom and volumes by 1.5% on average. Its competing phases and elements may have used any of our builds. Put on one zero, their energies agreed within 0.13 meV per atom in nine of ten, but about one magnetic run in fifty ended in another state."}, "notes": ["A learned potential took the relaxation's first steps, and DFT finished it. No distortion of lower symmetry was looked for, except any that an order of spins or orbitals brings, so the crystal may be unstable against one.", "The hull is built from a list of measured and predicted phases of these elements, in the same method. Most of those were relaxed by a learned potential and then loosely by DFT, which in a few left the potential's cell as it was.", "In our tests the cohesive energies of 22 transition metals missed by 0.4 eV per atom on average, and a compound carries its elements' errors in proportion.", "The states at the Fermi level are averaged over about 0.1 eV.", "Our list of phases has no other structure of this formula, so none was compared."], "values": {"formation_energy_eV_per_atom": -0.317, "energy_above_hull_meV_per_atom": 2, "cohesive_energy_eV_per_atom": 3.99, "band_gap_eV": 0.0, "states_at_fermi_level_per_eV_per_atom": 0.42, "unenhanced_sommerfeld_coefficient_mJ_per_K2_per_mol_of_atoms": 0.98, "density_g_per_cm3": 6.6, "volume_Å3_per_atom": 13.82, "magnetic_order": "none", "dimensions_of_bonding": 3, "is_polar": false, "nearest_neighbours_Å": {"Cu–Zn": 2.57, "Ti–Cu": 2.57, "Cu–Al": 2.67, "Sc–Cu": 2.67}, "neighbours": {"Sc": "8 Cu at 2.67 Å, 2 Zn at 3.00 Å and 4 Al at 3.04 Å", "Ti": "8 Cu at 2.57 Å, 2 Al at 3.00 Å and 4 Zn at 3.04 Å", "Cu": "2 Ti at 2.57 Å, 2 Zn at 2.57 Å, 2 Sc at 2.67 Å, 2 Al at 2.67 Å and 5 Cu (1 at 2.83 and 4 at 3.04 Å)", "Zn": "8 Cu at 2.57 Å, 2 Sc at 3.00 Å and 4 Ti at 3.04 Å", "Al": "8 Cu at 2.67 Å, 2 Ti at 3.00 Å and 4 Sc at 3.04 Å"}, "lowest_mixture_of_other_formulas": [{"formula": "ScTiCu4Al2", "space_group": "I4_1/amd", "share_of_atoms": 0.5, "formation_energy_eV_per_atom": -0.399, "structure_is_from": "OQMD"}, {"formula": "Sc2Cu7Zn3", "space_group": "Cm", "share_of_atoms": 0.25, "formation_energy_eV_per_atom": -0.251, "structure_is_from": "our own calculations"}, {"formula": "Sc2Cu7", "space_group": "C2/m", "share_of_atoms": 0.094, "formation_energy_eV_per_atom": -0.219, "structure_is_from": "our own calculations"}, {"formula": "TiZn", "space_group": "P4/mmm", "share_of_atoms": 0.094, "formation_energy_eV_per_atom": -0.263, "structure_is_by_analogy": true}, {"formula": "TiCu2Zn", "space_group": "Fm-3m", "share_of_atoms": 0.062, "formation_energy_eV_per_atom": -0.19, "structure_is_from": "the Materials Project"}], "energy_above_that_mixture_meV_per_atom": 2}, "structure": {"cell": {"a": 4.295, "c": 5.994}, "sites": [["Sc", "1a", 0, 0, 0], ["Ti", "1d", 0.5, 0.5, 0.5], ["Cu", "4i", 0, 0.5, 0.264], ["Zn", "1b", 0, 0, 0.5], ["Al", "1c", 0.5, 0.5, 0]], "relaxed_in": "r²SCAN", "before_relaxation": {"source": "a calculated one from the Open Quantum Materials Database", "space_group": "P4/mmm", "cell": {"a": 4.32, "c": 6.03}, "sites": [["Sc", "1a", 0, 0, 0], ["Ti", "1d", 0.5, 0.5, 0.5], ["Cu", "4i", 0, 0.5, 0.2621], ["Zn", "1b", 0, 0, 0.5], ["Al", "1c", 0.5, 0.5, 0]]}}, "notes_on_the_results": {"notes": ["The formation energy is relative to hcp Sc (ferromagnetic in r²SCAN, unlike the real metal; the moments lower that metal by about 40 meV per Sc atom), ω-Ti (lower in r²SCAN than its usual form), fcc Cu, hcp Zn and fcc Al.", "No lower state came from starting with parallel or opposed spins."]}, "run_times": {"relaxation_and_ground_state": ["The learned potential PET-MAD, first guess at the structure, which DFT may not use (8 atoms): 12 s on 4 vCPUs (AMD EPYC).", "r²SCAN single point, 11 runs: from 7 s (8 atoms, 256 k-points, light settings) to 36 s (16 atoms, 128 k-points, spin-polarised, light settings) on 4 vCPUs (AMD EPYC), summing to 3.1 min.", "r²SCAN relaxation (8 atoms, 360 k-points, 4 steps): 11 s on 4 vCPUs (AMD EPYC).", "r²SCAN relaxation (8 atoms, 768 k-points, 5 steps): 10 s on 16 vCPUs (AMD EPYC).", "r²SCAN single point with band energies (8 atoms, 392 k-points, bands at 193 k-points): 15 s on 4 vCPUs (AMD EPYC).", "Together these used 18 vCPU-minutes."]}}